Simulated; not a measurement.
{"material": "amorphous As₄₀Te₃₃Se₂₇", "nominal_atomic_percent": {"As": 40.0, "Se": 27.0, "Te": 33.0}, "how_its_cells_were_made": "A learned potential (a NEP) cooled 6 melts of about 100 atoms (starting temperature 1200 K) at 0.7 K/ps, under 0.3 GPa, and another, PET-MAD, annealed them. VASP, in r²SCAN+rVV10 without spin, then relaxed each glass's atoms and volume at 0 K. The melts were cooled under a load, which was chosen to bring six trial glasses near their measured densities. So fast a quench leaves more disorder than a real glass has, and the composition may really crystallise or unmix.", "cell": "Number 2 of 6. One cell's values scatter about the glass's.", "atoms_in_the_cell": {"As": 40, "Se": 27, "Te": 33}, "structure": {"method": "A learned potential's quench, last relaxed in r²SCAN+rVV10 by our DFT code.", "cubic_cell_side_angstrom": 14.615, "positions_angstrom": {"As": [[3.01, 13.82, 1.77], [0.9, 3.94, 6.24], [2.01, 12.57, 7.3], [6.4, 0.85, 14.36], [10.21, 14.49, 7.83], [3.3, 8.12, 3.8], [1.43, 4.04, 12.47], [13.54, 0.94, 11.98], [4.52, 13.05, 9.3], [9.68, 2.98, 4.51], [10.22, 6.95, 0.41], [10.33, 13.15, 10.93], [2.05, 4.66, 4.17], [5.28, 7.01, 1.31], [4.67, 6.7, 8.67], [7.52, 5.68, 12.93], [0.85, 5.2, 0.83], [1.64, 7.97, 7.16], [10.2, 8.23, 4.25], [12.65, 14.34, 8.48], [5.37, 11.33, 3.72], [9.76, 4.89, 13.7], [7.64, 10.97, 9.07], [14.39, 8.01, 10.19], [3.56, 6.16, 5.4], [13.04, 5.74, 12.36], [3.47, 10.31, 1.19], [12.68, 12.32, 7.07], [3.27, 6.45, 10.75], [8.29, 3.43, 6.52], [7.78, 12.4, 5.87], [11.24, 7.91, 8.12], [0.85, 8.18, 13.57], [2.05, 0.98, 9.26], [6.64, 13.41, 1.13], [1.93, 1.88, 13.68], [8.19, 6.13, 9.55], [11.07, 6.2, 3.08], [1.04, 9.69, 0.9], [8.54, 1.85, 0.62]], "Se": [[7.98, 11.55, 3.64], [0.08, 12.66, 5.76], [5.19, 14.45, 2.74], [2.71, 6.77, 14.19], [1.2, 6.14, 9.57], [1.09, 13.31, 9.4], [11.21, 1.43, 12.17], [5.35, 12.48, 5.83], [5.33, 9.08, 4.74], [4.11, 0.54, 10.45], [3.63, 8.84, 8.21], [10.79, 5.43, 11.56], [3.48, 4.05, 11.23], [1.5, 9.38, 11.65], [0.09, 9.48, 8.26], [14.3, 1.25, 14.27], [3.03, 3.57, 7.21], [12.66, 12.91, 10.47], [5.75, 5.44, 4.54], [6.12, 5.06, 0.19], [0.64, 6.24, 2.98], [8.06, 10.2, 6.81], [10.02, 11.29, 9.36], [3.72, 12.38, 14.56], [12.69, 6.2, 8.8], [1.57, 9.25, 5.07], [6.5, 7.83, 9.79]], "Te": [[0.3, 1.52, 5.29], [13.02, 11.08, 3.58], [7.02, 13.56, 8.75], [7.09, 11.75, 12.38], [6.52, 4.06, 9.35], [2.83, 0.53, 6.8], [14.51, 11.53, 14.12], [2.25, 3.02, 1.45], [10.91, 9.85, 2.25], [8.71, 14.45, 2.43], [7.2, 14.49, 12.08], [9.21, 6.49, 7.11], [4.56, 11.27, 11.21], [6.53, 1.52, 6.11], [13.52, 13.01, 1.66], [2.45, 11.92, 3.51], [13.18, 2.91, 3.44], [10.95, 9.41, 11.69], [11.72, 4.49, 5.21], [4.63, 8.55, 13.83], [8.83, 4.86, 2.84], [12.25, 8.08, 13.79], [10.19, 2.5, 8.08], [5.59, 2.98, 3.88], [10.48, 0.28, 14.5], [7.22, 8.6, 2.1], [8.43, 8.65, 14.22], [12.37, 8.4, 5.73], [11.13, 13.66, 5.46], [14.09, 3.33, 10.86], [10.47, 11.79, 13.2], [7.56, 3.26, 11.77], [12.93, 4.56, 0.16]]}}, "density": {"method": "The volume that VASP's r²SCAN+rVV10 gave after the learned potential's quench.", "known_error": "It was about 4% under the measured density in 32 chalcogenide glasses and films.", "g_per_cm3": 4.97}, "thermal_conductivity": {"method": "Calculated by the harmonic theory of Allen and Feldman, in r²SCAN+rVV10 without spin, by our plane-wave PAW DFT code. That relaxed the cell's atoms again at its volume, to 0.003 eV/Å, and found its force constants by perturbation theory, at 300 eV and Γ. They were interpolated to 4×4×4 wavevectors, with the long-ranged forces of the Born charges. A mode's diffusivity sums its couplings to the others by the heat flux, and we gave that sum's delta function a Gaussian's standard deviation of 0.34 meV, which is four spacings of the lower half of the modes. The modes have Bose–Einstein statistics, and the structure is frozen at every temperature. Anharmonicity, the long free paths of sound waves, any electrons' heat and a film's interfaces are left out.", "known_error": "It usually reads low, and it failed its check on changes. For about 35 chalcogenide glasses and films at room temperature, it gave a median of about 0.75 of the measured value, and 0.6 to 1.15 for eight in ten. Most bulk selenides read about 0.7, as did Ge₂Sb₂Te₅, the best-measured film, while one laboratory's films and two Te-rich glasses mostly read high. It followed the changes among bulk Ge–Ga–Se glasses, but among like tellurides it did worse than assuming none. Other temperatures are unchecked, and many such glasses soften or crystallise below 600 K.", "at_300_k_w_per_m_k": 0.129, "along_x_y_and_z_at_300_k_w_per_m_k": [0.143, 0.111, 0.134], "by_temperature_w_per_m_k": {"100 K": 0.12, "150 K": 0.126, "200 K": 0.128, "250 K": 0.129, "300 K": 0.129, "400 K": 0.13, "500 K": 0.13, "600 K": 0.13}}, "dielectric_response": {"method": "Perturbation theory in r²SCAN+rVV10 by our DFT code, on one shifted k-point, with the ions' part from the harmonic modes at Γ. One soft mode can dominate that part in a cell.", "known_error": "These weren't checked against measurements, and defect levels in a quenched cell's gap can inflate them. In 99 chalcogenide cells the electronic constant was a median 6% above that of a method in VASP, and the static one 9%. In this cell, the program warned that the k-points may be too few for this response.", "electronic_dielectric_constant": 12.6, "static_dielectric_constant": 23.3, "mean_born_charges_e": {"As": 1.27, "Se": -1.44, "Te": -0.36}}, "run_times": ["r²SCAN+rVV10 relaxation, perturbation theory with a field and Allen–Feldman sums in our DFT code (100 atoms): 1,204 s on 16 vCPUs (AMD EPYC)."]}